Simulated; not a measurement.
{"formula": "Sr2YGaS5", "space_group": "Cmc2_1", "property": "lattice thermal conductivity", "of": {"temperature_K": 600}, "method": {"name": "the phonons' Boltzmann equation with three-phonon, four-phonon and isotope scattering, and wave-like tunnelling between branches, on forces from r²SCAN", "program": "The DFT code, phono3py 4.13 and FourPhonon 1.3, with our own scripts for the force constants", "known_error": "In our test of r²SCAN near 300 K on 7 crystals with such strongly damped phonons, it was typically a factor of 1.4 from the measured value, and mostly too low."}, "notes": ["The crystal is taken as perfectly ordered, and any mixing of its elements on one kind of site, as in a solid solution, would usually lower the conductivity, and greatly if their masses differ widely.", "The conductivity is a mean over directions, for the perfect lattice as it is at 0 K, whether or not that survives to this temperature.", "The force constants were fitted to the forces in 78 randomly displaced supercells, with Born charges found by perturbation theory with r²SCAN.", "The strongest bonds set the cubic forces' share, which says little of a loosely held atom.", "The carriers' medians are weighted by the heat that each mode carries, and that of the free path needn't be the product of the other two. These medians follow whichever modes still carry the heat, so more scattering can raise them.", "The carriers' speed along a direction is only its part that way, and the figures that name no direction are of the mean.", "Branches are counted from the lowest at each wavevector.", "The phonons' mesh has 390 wavevectors, and a listed mode's share of the heat is that of all its equivalent wavevectors together. The modes nearest Γ also stand for the longer waves that the mesh misses, so their shares, and those of the lowest frequencies, depend on the mesh.", "Tunnelling between branches is in the conductivity, and is left out of the shares of the heat and of the medians.", "An element's sites are numbered in the order in which the structure lists them.", "Wavevectors q are in the reciprocal axes of the conventional cell.", "The remaining notes are on the crystal's structure and ground state.", "The gap in r²SCAN is typically 20 to 30% too narrow, by our tests."], "caution": "Some of these results are doubtful; see the notes after them.", "structure": {"cell": {"a": 3.94, "b": 17.787, "c": 12.364}, "sites": [["Sr", "4a", 0, 0.1158, 0], ["Sr", "4a", 0, 0.126, 0.3568], ["Y", "4a", 0, 0.2069, 0.6545], ["Ga", "4a", 0, 0.4439, 0.2515], ["S", "4a", 0, 0.0438, 0.6482], ["S", "4a", 0, 0.2935, 0.0069], ["S", "4a", 0, 0.319, 0.3097], ["S", "4a", 0, 0.3542, 0.6755], ["S", "4a", 0, 0.4975, 0.9094]], "relaxed_in": "r²SCAN", "starting_structure": "a calculated one from the Alexandria database"}, "values": {"conductivity_W_per_m_K": 1.3, "conductivity_by_axis_W_per_m_K": {"a": 2.1, "b": 0.72, "c": 0.9}, "isotopically_pure_conductivity_W_per_m_K": 1.3, "conductivity_in_100_nm_grains_W_per_m_K": 1.1, "conductivity_by_axis_within_one_100_nm_grain_W_per_m_K": {"a": 1.9, "b": 0.6, "c": 0.75}, "frequency_below_which_heat_is_carried_in_100_nm_grains_cm-1": {"50%": 57, "90%": 139}, "percent_of_heat_by_the_lowest_three_branches_in_100_nm_grains": 48, "lattice_thermal_diffusivity_mm2_per_s": 0.74, "isochoric_heat_capacity_MJ_per_m3_K": 1.69, "heat_carriers": {"median_free_path_nm": 10, "median_speed_km_per_s": 2.3, "median_lifetime_ps": 3.9, "percent_of_heat_capacity_that_carries_half_the_heat": 1.0}, "heat_carriers_along_the_best_direction": {"median_speed_km_per_s": 1.7, "median_lifetime_ps": 2.8, "percent_of_heat_capacity_that_carries_half_the_heat": 1.6}, "heat_carriers_along_the_worst_direction": {"median_speed_km_per_s": 2.0, "median_lifetime_ps": 8.3, "percent_of_heat_capacity_that_carries_half_the_heat": 0.14}, "frequency_below_which_heat_is_carried_cm-1": {"50%": 48, "90%": 134}, "percent_of_heat_by_frequency_cm-1": {"0 to 20": 8, "20 to 40": 31, "40 to 60": 21, "60 to 80": 12, "80 to 100": 9, "100 to 120": 7, "120 to 140": 5, "140 to 160": 2, "160 to 180": 1, "over 180": 5}, "percent_of_heat_by_branch": {"1": 18, "2": 18, "3": 20, "4": 5, "5": 5, "6": 3, "7 to 54": 31}, "modes_that_carry_the_most_heat": [{"branch": 3, "at": "q = (1/13, 0, 0)", "equivalent_wavevectors": 2, "frequency_cm-1": 36, "speed_km_per_s": 5.3, "lifetime_ps": 16, "percent_of_heat": 4.6}, {"branch": 2, "at": "q = (1/13, 1/3, 1/5)", "equivalent_wavevectors": 8, "frequency_cm-1": 30, "speed_km_per_s": 2.7, "lifetime_ps": 15, "percent_of_heat": 3.0}, {"branch": 3, "at": "q = (1/13, 1/3, 0)", "equivalent_wavevectors": 4, "frequency_cm-1": 44, "speed_km_per_s": 4.7, "lifetime_ps": 7.4, "percent_of_heat": 2.7}, {"branch": 2, "at": "q = (1/13, 0, 1/5)", "equivalent_wavevectors": 4, "frequency_cm-1": 23, "speed_km_per_s": 2.7, "lifetime_ps": 22, "percent_of_heat": 2.5}, {"branch": 3, "at": "q = (0, 0, 1/5)", "equivalent_wavevectors": 2, "frequency_cm-1": 22, "speed_km_per_s": 4.1, "lifetime_ps": 19, "percent_of_heat": 2.4}, {"branch": 3, "at": "q = (0, 1/3, 1/5)", "equivalent_wavevectors": 4, "frequency_cm-1": 36, "speed_km_per_s": 4.0, "lifetime_ps": 9.2, "percent_of_heat": 2.2}, {"branch": 3, "at": "q = (0, 1/3, 0)", "equivalent_wavevectors": 2, "frequency_cm-1": 25, "speed_km_per_s": 3.8, "lifetime_ps": 14, "percent_of_heat": 2.0}, {"branch": 1, "at": "q = (0, 0, 1/5)", "equivalent_wavevectors": 2, "frequency_cm-1": 14, "speed_km_per_s": 2.5, "lifetime_ps": 36, "percent_of_heat": 1.7}], "heat_capacity_weighted_anharmonic_linewidth_percent_of_frequency": 4.2, "cubic_forces_at_classical_thermal_displacements_percent_of_harmonic": 28, "four_phonon_percent_of_heat_carrying_phonons_scattering": 15, "tunnelling_percent_of_conductivity": 19}, "ground_state": {"method": "r²SCAN", "program": "dft", "energy_above_hull_meV_per_atom": 19, "magnetic_order": "none"}, "notes_on_the_results": {"notes": ["The conductivity would be 16% higher without four-phonon scattering, and 2% lower in the relaxation-time approximation.", "Our own correction for the longest sound waves, which phono3py's mesh samples poorly, gives 11% of the conductivity.", "The grains' walls are taken to scatter every phonon. The conductivity in grains includes 0.23 W/(m K) of tunnelling, which was calculated again with the walls' scattering added to the modes' widths. The values by axis within one grain include tunnelling.", "Tunnelling isn't calculated again for the mean values without four-phonon scattering and with one isotope of each element, but is held at 0.23 W/(m K).", "By the fitted force constants, the lowest optical mode at Γ is 52 cm⁻¹, with 36% of its kinetic energy on S (16% on S1), 24% on Sr (15% on Sr2), 24% on Y and 17% on Ga; and the lowest mode of the waves that double the cell, at q = (0, 0, 1/2), is 33 cm⁻¹, moving the atoms mostly along b, with 37% of its kinetic energy on Sr (20% on Sr2 and 18% on Sr1), 31% on S, 19% on Y and 13% on Ga. Under 40 cm⁻¹ the fit can be off by tens of cm⁻¹, and can hide a weak instability. A mode can be low because its atoms are heavy, so these shares needn't show which atom is held most loosely.", "At 600 K its phonons are strongly damped. Heat then also shifts their frequencies, which is left out, and can change the value by a third or more.", "A separate calculation of its harmonic spectrum, by frozen waves, found no imaginary mode at its own wavevectors."]}, "run_times": {"this_property": ["Drawing of randomly displaced supercells: 2 s on 4 vCPUs (AMD EPYC).", "r²SCAN single point, 82 runs: from 10 s (72 atoms, 4 k-points) to 40 s (90 atoms, 12 k-points) on 16 vCPUs (AMD EPYC), summing to 24 min.", "r²SCAN DFPT permittivity and Born charges with their ground state (18 atoms, 40 k-points, further k-points of its own for the field's response): 42 s on 16 vCPUs (AMD EPYC).", "phono3py and FourPhonon, phonon Boltzmann transport with three-phonon scattering and randomly sampled four-phonon processes, after a fit of force constants to given forces (18 atoms, 390 three-phonon q-points): 4.9 min on 16 vCPUs (AMD EPYC).", "Together these used 8.0 vCPU-hours."]}}